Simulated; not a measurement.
{"formula": "Ag13Sb2", "space_group": "P-1", "property": "relaxed structure and formation energy", "method": {"name": "r²SCAN", "program": "dft", "known_error": "On alloys and other crystals with few anions or none in our tests, it missed measured formation enthalpies by 0.05 eV per atom and volumes by 1.5% on average. Its competing phases and elements may have used any of our builds. Put on one zero, their energies agreed within 0.13 meV per atom in nine of ten, but about one magnetic run in fifty ended in another state."}, "notes": ["A learned potential took the relaxation's first steps, and DFT finished it. No distortion of lower symmetry was looked for, except any that an order of spins or orbitals brings, so the crystal may be unstable against one.", "The values with spin–orbit coupling rest on a further run, with no atom moved. All the others leave it out.", "The hull is built from a list of measured and predicted phases of these elements, in the same method. Most of those were relaxed by a learned potential and then loosely by DFT, which in a few left the potential's cell as it was.", "In our tests the cohesive energies of 22 transition metals missed by 0.4 eV per atom on average, and a compound carries its elements' errors in proportion.", "The states at the Fermi level are averaged over about 0.1 eV.", "A label such as Ag1 counts that element's sites, in the structure's order.", "The formation energy is relative to fcc Ag and rhombohedral Sb.", "Our list of phases has no other structure of this formula, so none was compared."], "values": {"formation_energy_eV_per_atom": 0.034, "energy_above_hull_meV_per_atom": 34, "cohesive_energy_eV_per_atom": 2.79, "band_gap_eV": 0.0, "states_at_fermi_level_per_eV_per_atom": 0.27, "unenhanced_sommerfeld_coefficient_mJ_per_K2_per_mol_of_atoms": 0.65, "density_g_per_cm3": 9.9, "volume_Å3_per_atom": 18.4, "magnetic_order": "none", "formation_energy_with_spin_orbit_eV_per_atom": 0.036, "band_gap_with_spin_orbit_eV": 0.0, "states_at_fermi_level_with_spin_orbit_per_eV_per_atom": 0.27, "dimensions_of_bonding": 3, "is_polar": false, "nearest_neighbours_Å": {"Ag–Ag": 2.85, "Ag–Sb": 2.93}, "neighbours": {"Ag1, Ag2, Ag3 and Ag6": "10 Ag at 2.85 to 3.17 Å and 2 Sb at 2.93 to 3.08 Å [cuboctahedron]", "Ag4 and Ag7": "11 Ag at 2.88 to 3.03 Å and 1 Sb at 3.01 to 3.03 Å [cuboctahedron]", "Ag5": "9 Ag at 2.88 to 3.17 Å and 3 Sb (1 at 2.93 and 2 at 3.00 Å) [cuboctahedron]", "Sb": "12 Ag at 2.93 to 3.08 Å [cuboctahedron]"}, "lowest_mixture_of_other_formulas": [{"formula": "Ag", "share_of_atoms": 0.867}, {"formula": "Sb", "share_of_atoms": 0.133}], "energy_above_that_mixture_meV_per_atom": 34}, "structure": {"cell": {"a": 5.054, "b": 7.297, "c": 7.937, "alpha": 71.88, "beta": 83.63, "gamma": 90.99}, "sites": [["Ag", "1a", 0, 0, 0], ["Ag", "2i", 0.0708, 0.1366, 0.6003], ["Ag", "2i", 0.1975, 0.3923, 0.7905], ["Ag", "2i", 0.2706, 0.5381, 0.4028], ["Ag", "2i", 0.3417, 0.6723, 0.006], ["Ag", "2i", 0.4035, 0.7993, 0.595], ["Ag", "2i", 0.4641, 0.9279, 0.2026], ["Sb", "2i", 0.1289, 0.2659, 0.201]], "relaxed_in": "r²SCAN", "before_relaxation": {"source": "a calculated one from the Alexandria database", "space_group": "P-1", "cell": {"a": 5.206, "b": 7.331, "c": 7.904, "alpha": 71.54, "beta": 83.36, "gamma": 89.69}, "sites": [["Ag", "1a", 0, 0, 0], ["Ag", "2i", 0.0706, 0.1362, 0.6017], ["Ag", "2i", 0.2012, 0.3949, 0.7936], ["Ag", "2i", 0.2699, 0.5381, 0.4015], ["Ag", "2i", 0.337, 0.6718, 0.0026], ["Ag", "2i", 0.4011, 0.7994, 0.5961], ["Ag", "2i", 0.4654, 0.93, 0.2014], ["Sb", "2i", 0.1343, 0.2665, 0.2028]]}}, "notes_on_the_results": {"notes": ["The relaxed crystal is itself among the listed phases, one from Alexandria.", "No lower state came from starting with parallel spins."]}, "run_times": {"relaxation_and_ground_state": ["The learned potential PET-MAD, first guess at the structure, which DFT may not use (15 atoms): 14 s on 4 vCPUs (AMD EPYC).", "r²SCAN single point, 5 runs (15 atoms): from 21 s (36 k-points, spin-polarised) to 36 s (128 k-points, spin-polarised, light settings) on 16 vCPUs (Intel Xeon), summing to 2.4 min.", "r²SCAN relaxation, 2 runs (15 atoms): 39 s (160 k-points, 5 steps) and 75 s (350 k-points, 4 steps) on 16 vCPUs (Intel Xeon).", "r²SCAN single point with band energies (15 atoms, 160 k-points, bands at 466 k-points): 41 s on 16 vCPUs (Intel Xeon).", "r²SCAN single point with density of states (15 atoms, 72 k-points, 576-point k-mesh for the density of states): 37 s on 16 vCPUs (Intel Xeon).", "r²SCAN+SOC single point with density of states (15 atoms, 72 k-points, 576-point k-mesh for the density of states): 2.4 min on 16 vCPUs (Intel Xeon).", "Together these used 2.1 vCPU-hours."]}}